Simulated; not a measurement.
{"series": "Core levels after adsorption of compounds of Mo on Ir(111), with a quarter layer of O in fcc hollows (2×2)", "what_changes": "the ligands", "about": "These values are gathered from the members' own records, and the series may have further members that aren't given here. A pair of members is compared in the methods that have both. The methods disagree on it if two put it in opposite orders, each by more than any stated margin, and it's otherwise too close to tell if one is within that margin. Signs are counted likewise. A percentage is null where the mean size is within the margin. Agreement between methods doesn't show that they're right.", "quantities": [{"quantity": "Mo 3d5/2 binding energy from the Fermi level, in eV", "methods_and_checks": ["Plane-wave PAW DFT in VASP 6.6.1, as the difference of total energies with and without a core hole, corrected on a surface for the hole's periodic images. Each functional takes the same structure, which r²SCAN+rVV10 in our DFT code relaxed, mostly from a learned potential's proposal. Each element's binding energies are tied to one measured line, so the functionals' agreement on their size shows little, and it's their changes between members that test them. The runs have a frozen core, and on our test molecules r²SCAN's 2p shifts of Al, Si, P and S were on average 6 to 7% larger than all-electron PySCF's, by up to 0.6 eV, and some metals' were off by as large a share or more. A small shift whose initial- and final-state parts nearly cancel can be off by a larger one. A member with unlike atoms of an element gives the sort that its note names. Unless the quantity names an element, that atom can be of another element from one member to the next, as the one that binds comes first. Outside metals each face has its own zero, its vacuum level, so a change of binding energy between faces includes that of their potentials, and spectra wouldn't show it as it stands. Members can differ in their site and coverage, and their own records have the known errors."], "members": [{"member": "MoO2Cl2", "note": "3d5/2 of Mo in MoO2Cl2, bonded to 2 O and 2 Cl, and to O of the surface; its sort is unchecked against measurements", "r²SCAN": 230.22, "RPBE": 230.0, "PBEsol": 229.94}, {"member": "MoOCl4", "note": "3d5/2 of Mo in MoOCl4, bonded to O and 4 Cl, and to O of the surface; its own record has a doubt; its sort is unchecked against measurements", "r²SCAN": 230.36, "RPBE": 230.13, "PBEsol": 230.06}, {"member": "MoCl5", "note": "3d5/2 of Mo in MoCl5, bonded to 5 Cl, and to O of the surface; its own record has a doubt; its sort is unchecked against measurements", "r²SCAN": 229.56, "RPBE": 229.47, "PBEsol": 229.46}, {"member": "MoF6", "note": "3d5/2 of Mo in MoF6, bonded to 6 F, and to O of the surface; its own record has a doubt; its sort is unchecked against measurements", "r²SCAN": 231.76, "RPBE": 231.45, "PBEsol": 231.38}, {"member": "Mo(CO)6", "note": "", "r²SCAN": 228.29, "RPBE": 228.3, "PBEsol": 228.23}], "agreement": {"margin": 0.1, "all methods": {"on_each_member's_sign": {"agree": 5, "disagree": 0}, "on_each_pair's_order": {"agree": 10, "disagree": 0}}, "RPBE against r²SCAN": {"on_each_member's_sign": {"agree": 5, "disagree": 0}, "on_each_pair's_order": {"agree": 10, "disagree": 0}, "mean_difference": -0.168, "mean_absolute_difference_as_percent_of_the_mean_size": 0.1, "mean_absolute_difference_in_changes_between_members_as_percent_of_their_mean_size": 10.1}, "PBEsol against r²SCAN": {"on_each_member's_sign": {"agree": 5, "disagree": 0}, "on_each_pair's_order": {"agree": 10, "disagree": 0}, "mean_difference": -0.224, "mean_absolute_difference_as_percent_of_the_mean_size": 0.1, "mean_absolute_difference_in_changes_between_members_as_percent_of_their_mean_size": 10.9}}}, {"quantity": "shift of the named atom's line from the free molecule's, in eV", "methods_and_checks": ["Plane-wave PAW DFT in VASP 6.6.1, as the difference of total energies with and without a core hole, corrected on a surface for the hole's periodic images. Each functional takes the same structure, which r²SCAN+rVV10 in our DFT code relaxed, mostly from a learned potential's proposal. Each element's binding energies are tied to one measured line, so the functionals' agreement on their size shows little, and it's their changes between members that test them. The runs have a frozen core, and on our test molecules r²SCAN's 2p shifts of Al, Si, P and S were on average 6 to 7% larger than all-electron PySCF's, by up to 0.6 eV, and some metals' were off by as large a share or more. A small shift whose initial- and final-state parts nearly cancel can be off by a larger one. A member with unlike atoms of an element gives the sort that its note names. Unless the quantity names an element, that atom can be of another element from one member to the next, as the one that binds comes first. Outside metals each face has its own zero, its vacuum level, so a change of binding energy between faces includes that of their potentials, and spectra wouldn't show it as it stands. Members can differ in their site and coverage, and their own records have the known errors."], "members": [{"member": "MoO2Cl2", "note": "3d5/2 of Mo in MoO2Cl2, bonded to 2 O and 2 Cl, and to O of the surface; counted from free MoO2Cl2's Mo bonded to 2 O and 2 Cl; its sort is unchecked against measurements", "r²SCAN": -3.68, "RPBE": -3.68, "PBEsol": -3.47}, {"member": "MoOCl4", "note": "3d5/2 of Mo in MoOCl4, bonded to O and 4 Cl, and to O of the surface; counted from free MoOCl4's Mo bonded to O and 4 Cl; its own record has a doubt; its sort is unchecked against measurements", "r²SCAN": -4.0, "RPBE": -3.96, "PBEsol": -3.74}, {"member": "MoF6", "note": "3d5/2 of Mo in MoF6, bonded to 6 F, and to O of the surface; counted from free MoF6's Mo bonded to 6 F; its own record has a doubt; its sort is unchecked against measurements", "r²SCAN": -6.2, "RPBE": -6.01, "PBEsol": -5.8}, {"member": "Mo(CO)6", "note": "", "r²SCAN": -0.85, "RPBE": -0.94, "PBEsol": -0.82}], "agreement": {"margin": 0.1, "all methods": {"on_each_member's_sign": {"agree": 4, "disagree": 0}, "on_each_pair's_order": {"agree": 6, "disagree": 0}}, "RPBE against r²SCAN": {"on_each_member's_sign": {"agree": 4, "disagree": 0}, "on_each_pair's_order": {"agree": 6, "disagree": 0}, "mean_difference": 0.035, "mean_absolute_difference_as_percent_of_the_mean_size": 2.2, "mean_absolute_difference_in_changes_between_members_as_percent_of_their_mean_size": 5.4}, "PBEsol against r²SCAN": {"on_each_member's_sign": {"agree": 4, "disagree": 0}, "on_each_pair's_order": {"agree": 6, "disagree": 0}, "mean_difference": 0.225, "mean_absolute_difference_as_percent_of_the_mean_size": 6.1, "mean_absolute_difference_in_changes_between_members_as_percent_of_their_mean_size": 7.1}}}, {"quantity": "Cl 2p3/2 binding energy from the Fermi level, in eV", "methods_and_checks": ["Plane-wave PAW DFT in VASP 6.6.1, as the difference of total energies with and without a core hole, corrected on a surface for the hole's periodic images. Each functional takes the same structure, which r²SCAN+rVV10 in our DFT code relaxed, mostly from a learned potential's proposal. Each element's binding energies are tied to one measured line, so the functionals' agreement on their size shows little, and it's their changes between members that test them. The runs have a frozen core, and on our test molecules r²SCAN's 2p shifts of Al, Si, P and S were on average 6 to 7% larger than all-electron PySCF's, by up to 0.6 eV, and some metals' were off by as large a share or more. A small shift whose initial- and final-state parts nearly cancel can be off by a larger one. A member with unlike atoms of an element gives the sort that its note names. Unless the quantity names an element, that atom can be of another element from one member to the next, as the one that binds comes first. Outside metals each face has its own zero, its vacuum level, so a change of binding energy between faces includes that of their potentials, and spectra wouldn't show it as it stands. Members can differ in their site and coverage, and their own records have the known errors."], "members": [{"member": "MoO2Cl2", "note": "2p3/2 of Cl in MoO2Cl2, bonded to Mo, and to Ir of the surface; its sort is unchecked against measurements", "r²SCAN": 198.3, "RPBE": 198.38, "PBEsol": 198.43}, {"member": "MoOCl4", "note": "2p3/2 of Cl in MoOCl4, bonded to Mo, and to Ir of the surface; the mean of 1 at 197.29 and 1 at 197.81 in r²SCAN; its own record has a doubt; its sort is unchecked against measurements", "r²SCAN": 197.55, "RPBE": 197.66, "PBEsol": 197.72}, {"member": "MoCl5", "note": "2p3/2 of Cl in MoCl5, bonded to Mo, and to Ir of the surface; its sort is unchecked against measurements", "r²SCAN": 197.63, "RPBE": 197.8, "PBEsol": 197.92}], "agreement": {"margin": 0.1, "all methods": {"on_each_member's_sign": {"agree": 3, "disagree": 0}, "on_each_pair's_order": {"agree": 2, "disagree": 0, "too_close_to_tell": 1}}, "RPBE against r²SCAN": {"on_each_member's_sign": {"agree": 3, "disagree": 0}, "on_each_pair's_order": {"agree": 2, "disagree": 0, "too_close_to_tell": 1}, "mean_difference": 0.12, "mean_absolute_difference_as_percent_of_the_mean_size": 0.1, "mean_absolute_difference_in_changes_between_members_as_percent_of_their_mean_size": 12.0}, "PBEsol against r²SCAN": {"on_each_member's_sign": {"agree": 3, "disagree": 0}, "on_each_pair's_order": {"agree": 2, "disagree": 0, "too_close_to_tell": 1}, "mean_difference": 0.197, "mean_absolute_difference_as_percent_of_the_mean_size": 0.1, "mean_absolute_difference_in_changes_between_members_as_percent_of_their_mean_size": 21.3}}}, {"quantity": "O 1s binding energy from the Fermi level, in eV", "methods_and_checks": ["Plane-wave PAW DFT in VASP 6.6.1, as the difference of total energies with and without a core hole, corrected on a surface for the hole's periodic images. Each functional takes the same structure, which r²SCAN+rVV10 in our DFT code relaxed, mostly from a learned potential's proposal. Each element's binding energies are tied to one measured line, so the functionals' agreement on their size shows little, and it's their changes between members that test them. The runs have a frozen core, and on our test molecules r²SCAN's 2p shifts of Al, Si, P and S were on average 6 to 7% larger than all-electron PySCF's, by up to 0.6 eV, and some metals' were off by as large a share or more. A small shift whose initial- and final-state parts nearly cancel can be off by a larger one. A member with unlike atoms of an element gives the sort that its note names. Unless the quantity names an element, that atom can be of another element from one member to the next, as the one that binds comes first. Outside metals each face has its own zero, its vacuum level, so a change of binding energy between faces includes that of their potentials, and spectra wouldn't show it as it stands. Members can differ in their site and coverage, and their own records have the known errors."], "members": [{"member": "MoO2Cl2", "note": "1s of O in MoO2Cl2, bonded to Mo, and to Ir of the surface; its sort is unchecked against measurements", "r²SCAN": 529.77, "RPBE": 529.84, "PBEsol": 530.02}, {"member": "MoOCl4", "note": "1s of O in MoOCl4, bonded to Mo; its own record has a doubt; its sort is unchecked against measurements", "r²SCAN": 529.85, "RPBE": 529.89, "PBEsol": 529.99}, {"member": "Mo(CO)6", "note": "", "r²SCAN": 531.29, "RPBE": 531.28, "PBEsol": 531.41}], "agreement": {"margin": 0.1, "all methods": {"on_each_member's_sign": {"agree": 3, "disagree": 0}, "on_each_pair's_order": {"agree": 2, "disagree": 0, "too_close_to_tell": 1}}, "RPBE against r²SCAN": {"on_each_member's_sign": {"agree": 3, "disagree": 0}, "on_each_pair's_order": {"agree": 2, "disagree": 0, "too_close_to_tell": 1}, "mean_difference": 0.0333, "mean_absolute_difference_as_percent_of_the_mean_size": 0.0, "mean_absolute_difference_in_changes_between_members_as_percent_of_their_mean_size": 5.3}, "PBEsol against r²SCAN": {"on_each_member's_sign": {"agree": 3, "disagree": 0}, "on_each_pair's_order": {"agree": 2, "disagree": 0, "too_close_to_tell": 1}, "mean_difference": 0.17, "mean_absolute_difference_as_percent_of_the_mean_size": 0.0, "mean_absolute_difference_in_changes_between_members_as_percent_of_their_mean_size": 8.6}}}, {"quantity": "shift from the substrate's own line, of a surface atom that the species has changed, in eV", "methods_and_checks": ["Plane-wave PAW DFT in VASP 6.6.1, as the difference of total energies with and without a core hole, corrected on a surface for the hole's periodic images. Each functional takes the same structure, which r²SCAN+rVV10 in our DFT code relaxed, mostly from a learned potential's proposal. Each element's binding energies are tied to one measured line, so the functionals' agreement on their size shows little, and it's their changes between members that test them. The runs have a frozen core, and on our test molecules r²SCAN's 2p shifts of Al, Si, P and S were on average 6 to 7% larger than all-electron PySCF's, by up to 0.6 eV, and some metals' were off by as large a share or more. A small shift whose initial- and final-state parts nearly cancel can be off by a larger one. A member with unlike atoms of an element gives the sort that its note names. Unless the quantity names an element, that atom can be of another element from one member to the next, as the one that binds comes first. Outside metals each face has its own zero, its vacuum level, so a change of binding energy between faces includes that of their potentials, and spectra wouldn't show it as it stands. Members can differ in their site and coverage, and their own records have the known errors."], "members": [{"member": "MoO2Cl2", "note": "4f7/2 of surface Ir bonded to 9 Ir, and to O of the species; its sort is unchecked against measurements", "r²SCAN": 0.12, "RPBE": 0.11, "PBEsol": 0.11}, {"member": "MoOCl4", "note": "4f7/2 of surface Ir bonded to 9 Ir, and to Cl of the species; its own record has a doubt; its sort is unchecked against measurements", "r²SCAN": -0.28, "RPBE": -0.26, "PBEsol": -0.25}, {"member": "MoCl5", "note": "4f7/2 of surface Ir bonded to 9 Ir, and to Cl of the species; its sort is unchecked against measurements", "r²SCAN": -0.31, "RPBE": -0.31, "PBEsol": -0.29}, {"member": "MoF6", "note": "4f7/2 of surface Ir bonded to 9 Ir, and to F of the species; its own record has a doubt; its sort is unchecked against measurements", "r²SCAN": -0.15, "RPBE": -0.15, "PBEsol": -0.14}, {"member": "Mo(CO)6", "note": "4f7/2 of surface Ir bonded to 9 Ir, and to C of the species; its sort is unchecked against measurements", "r²SCAN": -0.05, "RPBE": -0.06, "PBEsol": -0.07}], "agreement": {"margin": 0.1, "all methods": {"on_each_member's_sign": {"agree": 4, "disagree": 0, "too_close_to_tell": 1}, "on_each_pair's_order": {"agree": 8, "disagree": 0, "too_close_to_tell": 2}}, "RPBE against r²SCAN": {"on_each_member's_sign": {"agree": 4, "disagree": 0, "too_close_to_tell": 1}, "on_each_pair's_order": {"agree": 8, "disagree": 0, "too_close_to_tell": 2}, "mean_difference": 0.0, "mean_absolute_difference_as_percent_of_the_mean_size": 4.4, "mean_absolute_difference_in_changes_between_members_as_percent_of_their_mean_size": 6.4}, "PBEsol against r²SCAN": {"on_each_member's_sign": {"agree": 4, "disagree": 0, "too_close_to_tell": 1}, "on_each_pair's_order": {"agree": 8, "disagree": 0, "too_close_to_tell": 2}, "mean_difference": 0.006, "mean_absolute_difference_as_percent_of_the_mean_size": 9.9, "mean_absolute_difference_in_changes_between_members_as_percent_of_their_mean_size": 11.9}}}]}